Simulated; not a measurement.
{"title": "HF breaking the Ge–Si back bond of (*Si)₂(*SiH)GeH, on Si₀.₅Ge₀.₅(100)-(2×1), with one H on each dimer atom, at site 3", "sort": "cleavage of a back bond", "process": "chemical etching, by neutral molecules or atoms in a vacuum, with no ions, light or solvent", "equation": "(*Si)₂(*SiH)GeH + HF(g) → (*Si)(*SiH)GeHF + *SiH", "notation": "A star marks an atom that is bound to the rest of the solid, a dot a dangling bond, and (g) one molecule or atom in the gas.", "surface": "Si₀.₅Ge₀.₅(100)-(2×1), with one H on each dimer atom.", "molecules": ["HF, hydrogen fluoride"], "series": [{"series": "A molecule breaks one of a surface atom's bonds (the proton's relay: none; the surface: Si₀.₅Ge₀.₅(100)-(2×1), with one H on each dimer atom; the site: 3; the bond: to *Si (a back bond); the atom's end groups: H; the atom's bonds to the solid: 3)", "what_changes": "the etchant", "here": "HF"}, {"series": "A molecule breaks one of a surface atom's bonds (the etchant: HF; the proton's relay: none; the surface: Si₀.₅Ge₀.₅(100)-(2×1), with one H on each dimer atom; the site: 3; the atom's end groups: H; the atom's bonds to the solid: 3; the kind of bond: one to the solid)", "what_changes": "the bond", "here": "to *Si (a back bond)"}, {"series": "A molecule breaks one of a surface atom's bonds (the etchant: HF; the proton's relay: none; the surface: Si₀.₅Ge₀.₅(100)-(2×1), with one H on each dimer atom; the site: 3; the bond: to *Si (a back bond); the atom's bonds to the solid: 3)", "what_changes": "the atom's end groups", "here": "H"}, {"series": "A molecule breaks one of a surface atom's bonds (the etchant: HF; the proton's relay: none; the atom's end groups: H; the atom's bonds to the solid: 3; the kind of bond: one to the solid)", "what_changes": "the surface and its site, and where an atom has unlike bonds the one that breaks", "here": "Si₀.₅Ge₀.₅(100)-(2×1), with one H on each dimer atom; site 3; (*Si)₂(*SiH)GeH; bond to *Si (a back bond)"}], "method": {"slab": "The slab was cut from the bulk crystal, with 7 atomic layers and an H-capped back. The lowest 2 layers and their H are held. For this record DFT relaxed all but the 32 held atoms of the slab's 80 (Ge₂₈Si₂₈H₂₄), in a periodic cell of 11.07 by 11.07 Å at 90° (1.22 nm²) that is 25 Å high.", "dft": "Plane-wave PAW DFT, with a cutoff of 570 eV (around which the plane waves fade out), a 2×2 mesh of k-points shifted from Γ by 0.5 and 0.5 of a step, Gaussian smearing of 0.01 eV and a dipole correction. Each gas is one molecule in a box, at the same cutoff. Structures were converged on r²SCAN+rVV10's own forces, to 0.03 eV/Å unless a doubt says otherwise, by our optimiser, in which a learned potential only chooses the next point. Each energy is then a single point with a search for lower electronic states, magnetic ones included. The values in HSE06-D3(BJ), rev-vdW-DF2, RPBE and ωB97M-V are such single points on r²SCAN+rVV10's structures, and not those methods' own minima or saddles. RPBE has no dispersion term, so can put a state that dispersion binds, as it does a large adsorbed molecule, far too high.", "search": "Paths were searched with the potential PET-MAD (PET-MAD-S 1.6, learned from r²SCAN without spin), with D3(BJ) added. From 2 choices of reacting atoms it relaxed 104 poses with the bonds half made, tried to climb from 10 of them to saddles, and drove the bonds from 10 other starts, and found 10 paths, repeats included. 3 of the lowest paths were then tried in DFT. The record gives one that runs downhill from the gas if there is one, and otherwise the lowest, preferring those without side reactions. Each saddle has a negative curvature in DFT, and was followed down on both sides. A lower path, or another reaction altogether, may exist. Any barrier between the gas and the path's start wasn't searched for in DFT. Beside those counts, a second search from 26 new starts, with another learned potential, offered DFT two further paths.", "clusters": "A value “on a cluster” is the slab's in ωB97M-V, plus the named method's less ωB97M-V's on H17FGe3Si6, which is cut from each structure around the reacting atoms, with H on its 12 cut bonds. A gas is its own cluster. Those runs are the DFT code's, all-electron and scalar-relativistic, with the functionals in x2c-TZVPPall with added diffuse functions, and with no counterpoise correction. CCSD(T) is on restricted Hartree–Fock orbitals, with a frozen core and frozen natural orbitals, in x2c-TZVPPall, and MP2 adds the step to x2c-QZVPPall with diffuse functions, without extrapolating. Whatever the cluster leaves out, such as most of a molecule's binding by dispersion, stays the hybrid's. As a test of the cut, the change from r²SCAN+rVV10 to ωB97M-V in the barrier differs by 0.03 eV between cluster and slab, or 2% of that value. The lowest product has a cluster of its own, around its reacting atoms and any other changed bonds, which is cut from the surface before the step too. No test of that cut is given.", "zero_point_terms": "They are harmonic, from the vibrations of 12 atoms at and around the reacting bonds, with all the others held.", "warnings": "The optimiser's points go through the program's interface for dynamics, which can warn of a trajectory's energy whenever the search jumps to an unrelated structure. A real change of electronic state at a given structure shows against its single point, and is then listed as a doubt."}, "known_errors": ["Where 17 saddles from the same search were set against experiments, mostly for small molecules on silicon and metals, r²SCAN+rVV10's energy from the gas was off by 0.38 eV on average (70% of their mean size), and too low in 16. Against seven measured activation energies of eliminations from silanes, halodisilanes and germanes in the gas, r²SCAN+rVV10 with zero-point terms was off by 0.18 eV on average (8%), and missed our mark on the changes between like reactions (0.28 eV off, or about 100% of their mean size). On those molecules ωB97M-V (7%) and CCSD(T) (5%) met our marks. The highest step of one atom's removal didn't predict the measured activation energies of eight whole etches of Si and SiO₂, and missed our mark. Three of those, all by halogens or their atoms, had a stage for which no path to a stable product was found, and the other five were off by 0.8 eV on average (about 80%).", "In a random 44 steps with a whole barrier, a harder search from another seed moved that by a mean 0.04 eV (3%), and lowered no highest saddle by over 0.05 eV, but in two it found only a barrier 0.3 or 0.5 eV (5 or 48%) higher. Of eight with a partial or stray path, it lowered one by 1.05 eV (75% of those barriers' mean). Of 11 with no barrier, it gave a saddle in one. ", "Energies are electronic ones, extrapolated to no smearing, with no zero-point, thermal or entropy terms and no spin–orbit coupling. They hold for this slab and coverage, and the slab's size wasn't varied for this case."], "doubts": ["The alloy is one random arrangement, with each layer half Ge and every dimer Si–Ge, whereas Ge gathers at a real face.", "Some of these results are doubtful; see the notes after them."], "reacting_bonds": {"mechanism_searched": "The reacting Ge atom gains F, and the Si atom from which it parts gains H.", "site_and_mechanism": "directly", "bonds_to_form": ["Ge50–F81", "Si42–H82"], "bonds_to_break": ["F81–H82", "Ge50–Si42"]}, "outcome": "One saddle was found on the path.", "values": [{"quantity": "barrier", "definition": "The energy of the saddle less that of the path's start.", "eV": {"r²SCAN+rVV10": 1.84, "CCSD(T) on a cluster": 2.23, "HSE06-D3(BJ)": 1.97, "rev-vdW-DF2": 1.71, "RPBE": 1.77, "ωB97M-V": 2.08}, "agreement": "The slab's 4 methods with dispersion span 0.37 eV, or 20% of r²SCAN+rVV10's value.", "zero_point_term_to_add_eV": {"r²SCAN+rVV10": -0.11}}, {"quantity": "saddle's energy from the gas", "definition": "The energy of the saddle less that of the reactants apart. It's negative where the saddle lies below the gas's level.", "eV": {"r²SCAN+rVV10": 1.61, "CCSD(T) on a cluster": 2.05, "HSE06-D3(BJ)": 1.78, "rev-vdW-DF2": 1.52, "RPBE": 1.81, "ωB97M-V": 1.87}, "agreement": "The slab's 4 methods with dispersion agree on the sign, and span 0.35 eV, or 22% of r²SCAN+rVV10's value. RPBE, without dispersion, has the same sign as r²SCAN+rVV10.", "zero_point_term_to_add_eV": {"r²SCAN+rVV10": -0.07}}, {"quantity": "reverse barrier", "definition": "The energy of the saddle less that of the path's end.", "eV": {"r²SCAN+rVV10": 1.35, "CCSD(T) on a cluster": 1.61, "HSE06-D3(BJ)": 1.35, "rev-vdW-DF2": 1.23, "RPBE": 1.25, "ωB97M-V": 1.59}, "agreement": "The slab's 4 methods with dispersion span 0.36 eV, or 27% of r²SCAN+rVV10's value.", "zero_point_term_to_add_eV": {"r²SCAN+rVV10": -0.08}}, {"quantity": "largest rise", "definition": "Each method's own largest rise from one state to a later one, between the reactants and the products, among the states that it calculated. In r²SCAN+rVV10 it's from the path's start to the saddle.", "eV": {"r²SCAN+rVV10": 1.84, "CCSD(T) on a cluster": 2.23, "HSE06-D3(BJ)": 1.97, "rev-vdW-DF2": 1.71, "RPBE": 1.81, "ωB97M-V": 2.08}, "agreement": "The slab's 4 methods with dispersion span 0.37 eV, or 20% of r²SCAN+rVV10's value.", "zero_point_term_to_add_eV": {"r²SCAN+rVV10": -0.11}}, {"quantity": "adsorption energy", "definition": "The energy of the path's start less that of the reactants apart. It's negative where the gas binds, before it reacts. Only places near the reacting sites were searched.", "eV": {"r²SCAN+rVV10": -0.23, "CCSD(T) on a cluster": -0.18, "HSE06-D3(BJ)": -0.19, "rev-vdW-DF2": -0.19, "RPBE": 0.04, "ωB97M-V": -0.21}, "agreement": "The slab's 4 methods with dispersion agree on the sign, and span 0.04 eV, or 17% of r²SCAN+rVV10's value. RPBE, without dispersion, has the opposite sign to r²SCAN+rVV10.", "zero_point_term_to_add_eV": {"r²SCAN+rVV10": 0.04}}, {"quantity": "reaction energy", "definition": "The energy of the path's end less that of the reactants apart. It's negative where the step releases energy. The product is the minimum in which this path ends, and may not be the lowest.", "eV": {"r²SCAN+rVV10": 0.26, "CCSD(T) on a cluster": 0.44, "HSE06-D3(BJ)": 0.44, "rev-vdW-DF2": 0.28, "RPBE": 0.56, "ωB97M-V": 0.28}, "agreement": "The slab's 4 methods with dispersion agree on the sign, and span 0.18 eV, or 69% of r²SCAN+rVV10's value. RPBE, without dispersion, has the same sign as r²SCAN+rVV10.", "zero_point_term_to_add_eV": {"r²SCAN+rVV10": 0.01}}, {"quantity": "reaction energy to the lowest product found", "definition": "The same equation's energy, to the lowest product found, which was built from another form of it by exchanging the places of unlike groups on one or two atoms, and relaxed by DFT. No path to that product was calculated. This case's series take this value. Its route or site: directly. In it Si42 is bonded to H82, Si37, Si49 and Si34; Ge50 is bonded to H74, F81, Si53 and Si47; F81 is bonded to Ge50; H82 is bonded to Si42.", "eV": {"r²SCAN+rVV10": 0.06, "CCSD(T) on a cluster": 0.24, "HSE06-D3(BJ)": 0.26, "rev-vdW-DF2": 0.1, "RPBE": 0.43, "ωB97M-V": 0.08}, "agreement": "The slab's 4 methods with dispersion agree on the sign, and span 0.20 eV. RPBE, without dispersion, has the same sign as r²SCAN+rVV10."}], "rate_constants": {"about": "log₁₀ of rates in s⁻¹ over one saddle at one site, by harmonic transition-state theory. Each takes its method's energies, and r²SCAN+rVV10's quantum vibrations of the atoms that the zero-point terms cover, with those under 50 cm⁻¹ raised to that. The spread is that of the methods with dispersion. It isn't the whole error, since tunnelling, other paths, anharmonic motion and the other atoms' entropy are left out. None is given where a barrier is too low for the theory, or from a molecule that the method binds by under 3kT. They haven't been checked against measurements, and aren't rates of growth or etching.", "tables": [{"of": "From the gas over the saddle. It's for a free site and an ideal gas at 1 Torr, and holds while adsorbed molecules mostly desorb again. None is given where they would mostly fill the site.", "rates": [{"celsius": 25, "log10_per_second": {"r²SCAN+rVV10": -22.6, "CCSD(T) on a cluster": -30.0, "HSE06-D3(BJ)": -25.5, "rev-vdW-DF2": -21.1, "RPBE": -26.0, "ωB97M-V": -27.0}, "spread_in_decades": 8.9}, {"celsius": 250, "log10_per_second": {"r²SCAN+rVV10": -11.5, "CCSD(T) on a cluster": -15.7, "HSE06-D3(BJ)": -13.2, "rev-vdW-DF2": -10.6, "RPBE": -13.4, "ωB97M-V": -14.0}, "spread_in_decades": 5.1}, {"celsius": 600, "log10_per_second": {"r²SCAN+rVV10": -5.5, "CCSD(T) on a cluster": -8.0, "HSE06-D3(BJ)": -6.5, "rev-vdW-DF2": -5.0, "RPBE": -6.6, "ωB97M-V": -7.0}, "spread_in_decades": 3.0}]}, {"of": "From the path's start over the saddle. The molecule can desorb instead, so this doesn't rank gases by how readily they react.", "rates": [{"celsius": 25, "log10_per_second": {"r²SCAN+rVV10": -17.1, "CCSD(T) on a cluster": -23.6, "HSE06-D3(BJ)": -19.3, "rev-vdW-DF2": -14.8, "RPBE": null, "ωB97M-V": -21.1}, "spread_in_decades": 8.8}, {"celsius": 250, "log10_per_second": {"r²SCAN+rVV10": -4.6, "CCSD(T) on a cluster": null, "HSE06-D3(BJ)": -5.9, "rev-vdW-DF2": -3.3, "RPBE": null, "ωB97M-V": -6.9}}]}, {"of": "Backwards from the path's end over the saddle.", "rates": [{"celsius": 25, "log10_per_second": {"r²SCAN+rVV10": -8.8, "CCSD(T) on a cluster": -13.1, "HSE06-D3(BJ)": -8.6, "rev-vdW-DF2": -6.8, "RPBE": -7.0, "ωB97M-V": -12.8}, "spread_in_decades": 6.3}, {"celsius": 250, "log10_per_second": {"r²SCAN+rVV10": 0.6, "CCSD(T) on a cluster": -1.9, "HSE06-D3(BJ)": 0.7, "rev-vdW-DF2": 1.8, "RPBE": 1.7, "ωB97M-V": -1.7}, "spread_in_decades": 3.7}, {"celsius": 600, "log10_per_second": {"r²SCAN+rVV10": 5.7, "CCSD(T) on a cluster": 4.2, "HSE06-D3(BJ)": 5.7, "rev-vdW-DF2": 6.3, "RPBE": 6.3, "ωB97M-V": 4.3}, "spread_in_decades": 2.1}]}]}, "notes": ["HSE06-D3(BJ)'s values are less sure, since the program warned of the saddle (dispersion reference change)."], "states": {"about": "All of these are r²SCAN+rVV10's, unless a key names another method. An atom's number is its place in the cell, and a bonded neighbour is any atom within about 1.3 times the sum of the covalent radii, which at a saddle can be a mere contact. Energies count from the surface before the step, with any arriving gas far away. An imaginary wavenumber is from DFT's curvature along a direction that the optimiser's model gave, so its size is a lower limit. Stiff vibrations are the harmonic ones above 1300 cm⁻¹, of the atoms around the reacting bonds alone. Bader's charges are left out where their basins were doubtful, and on a slab with covalent bonds between like atoms, where their signs can mislead. Löwdin's are on another scale, and are too positive by the electrons that their orbitals miss, as their mean shows. A slab's gap and edges are those of the whole thin slab at its k-points, surface states and underside included, so they aren't the material's own. Those points omit Γ, so they can overstate even the slab's gap, and serve only to compare states. Where a molecule has no bound empty level, its LUMO is a state of its box. The dipole is the whole cell's, and is positive where its positive end is on top.", "in_order": [{"state": "the surface before the step", "is": "a minimum", "lengths_Å": {"Ge50–Si42": 2.41}, "stiff_vibrations_per_cm": [2062, 2159, 2161], "bonded_neighbours_Å": {"Si42": "Si37 2.36, Si49 2.36, Si34 2.39, Ge50 2.41", "Ge50": "H74 1.54, Si47 2.40, Si42 2.41, Si53 2.44"}, "loewdin_charges_e": {"Si42": 0.04, "Ge50": 0.02, "mean of all atoms": 0.03}, "gap_eV": {"r²SCAN+rVV10": 1.68, "HSE06-D3(BJ)": 2.07}, "band_edges_from_the_vacuum_eV": {"r²SCAN+rVV10": {"highest_filled": -5.06, "lowest_empty": -3.38}, "HSE06-D3(BJ)": {"highest_filled": -5.27, "lowest_empty": -3.2}}, "dipole_e_Å": 0.01}, {"state": "the arriving gas", "is": "a molecule of HF", "lengths_Å": {"F81–H82": 0.92}, "stiff_vibrations_per_cm": [4095], "bonded_neighbours_Å": {"F81": "H82 0.92", "H82": "F81 0.92"}, "loewdin_charges_e": {"F81": -0.46, "H82": 0.53, "mean of all atoms": 0.04}, "homo_lumo_gap_eV": {"r²SCAN+rVV10": 9.73, "HSE06-D3(BJ)": 10.74}}, {"state": "the path's start", "is": "a minimum", "energy_eV": -0.23, "lengths_Å": {"Ge50–F81": 3.67, "Si42–H82": 3.1, "F81–H82": 0.93, "Ge50–Si42": 2.41}, "stiff_vibrations_per_cm": [2058, 2073, 2161, 3836], "bonded_neighbours_Å": {"Si42": "Si37 2.35, Si49 2.36, Si34 2.39, Ge50 2.41", "Ge50": "H74 1.53, Si47 2.40, Si42 2.41, Si53 2.44", "F81": "H82 0.93", "H82": "F81 0.93"}, "loewdin_charges_e": {"Si42": 0.04, "Ge50": 0.02, "F81": -0.45, "H82": 0.49, "mean of all atoms": 0.03}, "gap_eV": {"r²SCAN+rVV10": 1.67, "HSE06-D3(BJ)": 2.06}, "dipole_e_Å": -0.01}, {"state": "the saddle", "is": "a saddle", "energy_eV": 1.61, "lengths_Å": {"Ge50–F81": 2.08, "Si42–H82": 1.85, "F81–H82": 1.1, "Ge50–Si42": 3.1}, "angles_deg": {"H82–F81–Ge50": 80, "Si42–Ge50–F81": 66, "F81–H82–Si42": 169, "Ge50–Si42–H82": 44}, "imaginary_wavenumber_per_cm": 572, "stiff_vibrations_per_cm": [1302, 2015, 2160, 2165], "bonded_neighbours_Å": {"Si42": "H82 1.85, Si49 2.35, Si37 2.36, Si34 2.38", "Ge50": "H74 1.55, F81 2.08, Si47 2.39, Si53 2.43", "F81": "H82 1.10, Ge50 2.08", "H82": "F81 1.10, Si42 1.85"}, "loewdin_charges_e": {"Si42": -0.15, "Ge50": 0.37, "F81": -0.42, "H82": 0.3, "mean of all atoms": 0.03}, "gap_eV": {"r²SCAN+rVV10": 1.51, "HSE06-D3(BJ)": 1.92}, "dipole_e_Å": -0.09}, {"state": "the path's end", "is": "a minimum", "energy_eV": 0.26, "lengths_Å": {"Ge50–F81": 1.76, "Si42–H82": 1.48, "F81–H82": 2.28, "Ge50–Si42": 3.7}, "stiff_vibrations_per_cm": [2031, 2158, 2184, 2224], "bonded_neighbours_Å": {"Si42": "H82 1.48, Si37 2.35, Si34 2.35, Si49 2.35", "Ge50": "H74 1.55, F81 1.76, Si53 2.42, Si47 2.46", "F81": "Ge50 1.76", "H82": "Si42 1.48"}, "loewdin_charges_e": {"Si42": 0.14, "Ge50": 0.61, "F81": -0.49, "H82": -0.07, "mean of all atoms": 0.03}, "gap_eV": {"r²SCAN+rVV10": 1.75, "HSE06-D3(BJ)": 2.17}, "dipole_e_Å": -0.17}]}, "structures": {"about": "Positions in Å of the reacting groups and the atoms that hold them, with the vacuum along +z. The minima and saddles are r²SCAN+rVV10's. The slab is periodic in its plane, so two bonded atoms may be printed a cell apart.", "the path's start": "Si34 5.53 8.31 12.65; Si37 8.29 5.54 12.35; Si42 7.00 6.84 13.83; Si47 9.78 9.61 13.91; Si49 6.08 5.06 15.07; Ge50 8.80 7.78 15.12; Si53 10.53 6.05 15.13; H74 8.38 8.14 16.55; F81 5.43 8.19 16.53; H82 5.59 7.27 16.56", "the saddle": "Si34 5.52 8.27 12.63; Si37 8.29 5.60 12.41; Si42 6.97 6.88 13.89; Si47 9.85 9.65 13.89; Si49 6.03 5.07 15.08; Ge50 9.37 7.96 15.52; Si53 10.65 5.93 15.17; H74 9.86 8.47 16.89; F81 7.52 8.23 16.44; H82 7.20 7.78 15.48", "the path's end": "Si34 5.46 8.31 12.55; Si37 8.29 5.57 12.36; Si42 6.86 6.83 13.73; Si47 9.85 9.60 14.04; Si49 6.05 5.11 15.12; Ge50 9.66 7.97 15.87; Si53 10.76 5.91 15.22; H74 10.52 8.55 17.02; F81 8.14 7.75 16.72; H82 7.72 7.78 14.48"}, "notes_on_the_results": {"doubts": ["Another proposed path, which might be lower, came to nothing in DFT. A fragment took another site first."]}, "run_times": ["search for the step's paths with the learned potential PET-MAD and D3(BJ) (82 atoms): 1,550 s on 16 vCPUs (AMD EPYC).", "starts for a second search with the learned potential PET-MAD and D3(BJ) (82 atoms): 140 s on 8 vCPUs (AMD EPYC).", "searches for saddles and their ends with a learned potential, and not DFT (82 atoms): 13 s on one shared H100.", "single points on a second search's paths with the learned potential PET-MAD and D3(BJ) (82 atoms): 32 s on 4 vCPUs (Intel Xeon).", "r²SCAN+rVV10 relaxation, with the learned potential PET-MAD choosing the steps, 4 runs (80 to 82 atoms): 38 to 140 s each on 16 vCPUs (AMD EPYC, Intel Xeon 6975P-C).", "r²SCAN+rVV10 single point, with a search for lower electronic states, 7 runs (80 to 82 atoms): 77 to 205 s each on 16 vCPUs (AMD EPYC, AMD EPYC 9755, AMD EPYC 9R45).", "r²SCAN+rVV10 relaxation of a molecule in the DFT code, with the learned potential PET-MAD choosing the steps (2 atoms): 11 s on 8 vCPUs (AMD EPYC).", "r²SCAN+rVV10 single point of a molecule in the DFT code, with a search for lower electronic states (2 atoms): 17 s on 8 vCPUs (AMD EPYC).", "r²SCAN+rVV10 search for saddles and their ends in the DFT code, with the learned potential PET-MAD choosing the steps (82 atoms): 2,601 s on 16 vCPUs (AMD EPYC 9755).", "rev-vdW-DF2 single point, with a search for lower electronic states, 2 runs (80 to 82 atoms): 45 to 98 s each on 16 vCPUs (AMD EPYC, Intel Xeon 6975P-C).", "RPBE single point, with a search for lower electronic states, 2 runs (80 to 82 atoms): 48 to 106 s each on 16 vCPUs (AMD EPYC, AMD EPYC 9755).", "HSE06-D3(BJ) single point, with a search for lower electronic states (82 atoms): 19 s on one H100.", "ωB97M-V single point, with a search for lower electronic states, 2 runs (80 to 82 atoms): 54 to 58 s each on one H100.", "rev-vdW-DF2 single point of a molecule in the DFT code, with a search for lower electronic states (2 atoms): 9 s on 8 vCPUs (AMD EPYC).", "RPBE single point of a molecule in the DFT code, with a search for lower electronic states (2 atoms): 6 s on 8 vCPUs (AMD EPYC).", "HSE06-D3(BJ) single point of a molecule in the DFT code, with a search for lower electronic states (2 atoms): 12 s on 8 vCPUs (AMD EPYC).", "ωB97M-V single point of a molecule in the DFT code, with a search for lower electronic states (2 atoms): 30 s on 8 vCPUs (AMD EPYC).", "HSE06-D3(BJ) single point, with a search for lower electronic states (80 atoms): 22 s on one H200.", "rev-vdW-DF2 single points on 3 structures in the DFT code, with a search for lower electronic states (82 atoms): 707 s on 16 vCPUs (Intel Xeon).", "RPBE single points on 3 structures in the DFT code, with a search for lower electronic states (82 atoms): 217 s on 16 vCPUs (Intel Xeon).", "HSE06-D3(BJ) single points on 3 structures in the DFT code, with a search for lower electronic states (82 atoms): 1,731 s on 16 vCPUs (AMD EPYC).", "ωB97M-V single points on 3 structures in the DFT code, with a search for lower electronic states (82 atoms): 6,452 s on 16 vCPUs (AMD EPYC).", "r²SCAN+rVV10 force constants by finite differences in the DFT code, 4 runs (80 to 82 atoms): 794 to 1,184 s each on 16 vCPUs (AMD EPYC, Intel Xeon).", "r²SCAN+rVV10 force constants by finite differences in the DFT code (2 atoms): 25 s on 8 vCPUs (AMD EPYC).", "single points of a molecule or a capped cluster in HSE06-D3(BJ), ωB97M-V, r²SCAN+rVV10, in a triple-zeta basis, in the DFT code, 6 runs (2 to 27 atoms): 3 to 80 s each on 8 vCPUs (AMD EPYC, AMD EPYC 9755, Intel Xeon).", "CCSD(T) of a molecule or a capped cluster in a triple-zeta basis, with MP2 in a quadruple-zeta one, in the DFT code, 5 runs (25 to 27 atoms): 236 to 410 s each on 32 vCPUs (AMD EPYC 9755, Intel Xeon, Intel Xeon 6975P-C).", "CCSD(T) of a molecule or a capped cluster in a triple-zeta basis, with MP2 in a quadruple-zeta one, in the DFT code (2 atoms): 4 s on 8 vCPUs (AMD EPYC)."]}